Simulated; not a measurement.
{"formula": "SnP2Se6", "space_group": "R3", "property": "Bader charges", "method": {"name": "r²SCAN+rVV10, with Bader's analysis of the density", "program": "our DFT code", "known_error": "In our tests on over 100 crystals, our DFT code's and VASP's mean charges of an element differed by 0.01 e in the median, and by about 0.3 e at most, in perchlorates, where our DFT code's match a calculation with all the electrons."}, "notes": ["A Bader charge is not an oxidation state: in a salt it's usually smaller, and in an alloy it also counts how the atoms share the space.", "Our own script averages the atoms' charges, and gives any maximum of the density on a bond between two like atoms of a non-metal or metalloid to those atoms.", "The values leave out spin–orbit coupling."], "caution": "The crystal's structure or ground state is in some doubt; see the notes after the results.", "structure": {"cell": {"a": 6.359, "c": 20.079}, "sites": [["Sn", "3a", 0, 0, 0], ["P", "3a", 0, 0, 0.2758], ["P", "3a", 0, 0, 0.3876], ["Se", "9b", 0.0018, 0.6614, 0.5796], ["Se", "9b", 0.0036, 0.3362, 0.0852]], "relaxed_in": "r²SCAN+rVV10", "starting_structure": "a calculated one, made by putting other elements into a structure from the Materials Project or the Crystallography Open Database and relaxing it with the learned potential PET-OMat"}, "values": {"mean_charges_e": {"Sn": 1.33, "P": 0.41, "Se": -0.36}, "mean_basin_volumes_Å3": {"Sn": 17.6, "P": 15.0, "Se": 31.1}}, "ground_state": {"method": "r²SCAN+rVV10", "program": "our DFT code", "energy_above_hull_meV_per_atom": 0, "magnetic_order": "none"}, "notes_on_the_results": {"notes": ["The remaining notes are on the crystal's structure and ground state.", "At its size, the gap in r²SCAN+rVV10 is typically 20 to 40% too narrow, by our tests, and can be under half the real one."]}, "run_times": {"this_property": ["Our DFT code, r²SCAN+rVV10 single point with Bader charges (9 atoms, 196 k-points): 38 s on 4 vCPUs (AMD EPYC)."]}}